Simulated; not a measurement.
{"formula": "RbSO2Br", "space_group": "Pmmn", "property": "effective masses", "method": {"name": "r²SCAN+rVV10 without spin–orbit coupling or phonons, as the bare bands' conductivity masses, averaged over each edge's carriers at 300 K", "program": "The DFT code and BoltzTraP2 26.3.1", "known_error": "In our tests against HSE06 with spin–orbit coupling, r²SCAN's mean masses were 8% off for the electrons of 12 semiconductors and 13% off for the holes of nine, which were mostly too light."}, "notes": ["A carrier's mass is the harmonic mean over directions.", "The distance to the next band is the least at one k-point, among the states within 0.1 eV of the edge.", "Values are capped at 50 mₑ. A heavier mass is only rough, and the interpolation's noise can make it far too light.", "Coordinates of k are in the reciprocal axes of the conventional cell.", "The remaining notes are on the crystal's structure and ground state.", "The gap in r²SCAN+rVV10 is typically 20 to 30% too narrow, by our tests."], "structure": {"origin_choice": 2, "cell": {"a": 5.269, "b": 6.005, "c": 7.414}, "sites": [["Rb", "2a", 0.25, 0.25, 0.215], ["S", "2a", 0.25, 0.25, 0.7314], ["Br", "2b", 0.25, 0.75, 0.4181], ["O", "4e", 0.25, 0.0475, 0.8418]], "relaxed_in": "r²SCAN+rVV10", "starting_structure": "a calculated one, made by putting other elements into a structure from the Materials Project or the Crystallography Open Database and relaxing it with the learned potential PET-OMat"}, "values": {"electron_mass_mₑ": 0.85, "electron_masses_by_direction_mₑ": {"along a": 0.3, "along b": 7.8, "along c": "over 50"}, "electron_density_of_states_mass_mₑ": 5.3, "effective_density_of_conduction_states_at_300_K_per_cm3": 3e+20, "conduction_bottom_at": "near k = (0.47, 0.03, 0.03)", "distance_to_the_next_conduction_band_eV": 0.0, "hole_mass_mₑ": 0.7, "hole_masses_by_direction_mₑ": {"along a": 0.24, "along b": 26, "along c": 29}, "hole_density_of_states_mass_mₑ": 9.0, "effective_density_of_valence_states_at_300_K_per_cm3": 6.8e+20, "valence_top_at": "near k = (0.47, 0.03, 0.03)", "distance_to_the_next_valence_band_eV": 0.0}, "ground_state": {"method": "r²SCAN+rVV10", "program": "dft", "energy_above_hull_meV_per_atom": 33, "magnetic_order": "none"}, "notes_on_the_results": {"notes": ["Electrons, whose edge lies at a point near k = (0.47, 0.03, 0.03): 0.30 mₑ along a, 7.76 along b and 140 along c, with a harmonic mean of 0.85. Their density-of-states mass, with all bands and valleys, is 5.26 mₑ. At the edge's own wavevector, the next band lies 0.02 eV higher. Among the states within 0.1 eV of the edge, that vertical distance falls to zero.", "The remaining notes are on the crystal's structure and ground state.", "The crystal's relaxation began in space group P2_1/m with 10 atoms in the primitive cell, and ended within 0.03 Å of the higher symmetry of space group Pmmn."]}, "run_times": {"this_property": ["r²SCAN+rVV10 single point with band energies, 5 runs (10 atoms, 36 k-points): from 6 s (bands at 74 k-points) to 12 s (bands at 245 k-points) on 16 vCPUs (AMD EPYC), summing to 47 s.", "r²SCAN+rVV10 single point with band energies, 2 runs (10 atoms, 36 k-points): 7 s (bands at 5 k-points) and 7 s (bands at 2 k-points) on 4 vCPUs (AMD EPYC).", "BoltzTraP2, band interpolation and Boltzmann transport (10 atoms, 4 bands, 531 irreducible k-points): 27 s on 4 vCPUs (Intel Xeon).", "Together these used 15 vCPU-minutes."]}}